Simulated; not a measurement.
{"formula": "V6W5Mo", "space_group": "Immm", "property": "relaxed structure and formation energy", "method": {"name": "r²SCAN", "program": "dft", "known_error": "On alloys and other crystals with few anions or none in our tests, it missed measured formation enthalpies by 0.05 eV per atom and volumes by 1.5% on average. Its competing phases and elements may have used any of our builds. Put on one zero, their energies agreed within 0.13 meV per atom in nine of ten, but about one magnetic run in fifty ended in another state."}, "notes": ["A learned potential took the relaxation's first steps, and DFT finished it. No distortion of lower symmetry was looked for, except any that an order of spins or orbitals brings, so the crystal may be unstable against one.", "The values with spin–orbit coupling rest on a further run, with no atom moved. All the others leave it out.", "The hull is built from a list of measured and predicted phases of these elements, in the same method. Most of those were relaxed by a learned potential and then loosely by DFT, which in a few left the potential's cell as it was.", "In our tests the cohesive energies of 22 transition metals missed by 0.4 eV per atom on average, and a compound carries its elements' errors in proportion.", "The states at the Fermi level are averaged over about 0.1 eV.", "A label such as V1 counts that element's sites, in the structure's order.", "The formation energy is relative to bcc V, bcc W and bcc Mo.", "Our list of phases has no other structure of this formula, so none was compared."], "values": {"formation_energy_eV_per_atom": -0.089, "energy_above_hull_meV_per_atom": 5, "cohesive_energy_eV_per_atom": 6.21, "band_gap_eV": 0.0, "states_at_fermi_level_per_eV_per_atom": 0.8, "unenhanced_sommerfeld_coefficient_mJ_per_K2_per_mol_of_atoms": 1.89, "density_g_per_cm3": 12.7, "volume_Å3_per_atom": 14.39, "magnetic_order": "none", "formation_energy_with_spin_orbit_eV_per_atom": -0.079, "band_gap_with_spin_orbit_eV": 0.0, "states_at_fermi_level_with_spin_orbit_per_eV_per_atom": 0.81, "dimensions_of_bonding": 3, "is_polar": false, "nearest_neighbours_Å": {"V–Mo": 2.65, "V–W": 2.65}, "neighbours": {"V1": "2 Mo at 2.65 Å, 6 W (2 at 2.65 and 4 at 2.66 Å) and 6 V (1 at 3.05, 4 at 3.06 and 1 at 3.08 Å)", "V2": "1 Mo at 2.65 Å, 7 W (4 at 2.65 and 3 at 2.66 Å) and 6 V (1 at 3.05, 2 at 3.06 and 3 at 3.07 Å)", "W1": "8 V (4 at 2.65 and 4 at 2.66 Å), 2 Mo at 3.06 Å and 4 W at 3.06 Å", "W2": "8 V (2 at 2.65 and 6 at 2.66 Å) and 6 W at 3.06 Å", "W3": "8 V (6 at 2.65 and 2 at 2.66 Å), 4 W at 3.06 Å and 2 Mo at 3.07 Å", "Mo": "8 V at 2.65 Å and 6 W (2 at 3.06 and 4 at 3.07 Å)"}, "lowest_mixture_of_other_formulas": [{"formula": "V4W5", "space_group": "C2/m", "share_of_atoms": 0.75, "formation_energy_eV_per_atom": -0.09, "structure_is_from": "OQMD"}, {"formula": "V3Mo2", "space_group": "R-3m", "share_of_atoms": 0.2, "formation_energy_eV_per_atom": -0.121, "structure_is_by_analogy": true}, {"formula": "V14Mo", "space_group": "P-1", "share_of_atoms": 0.05, "formation_energy_eV_per_atom": -0.04, "structure_is_from": "our own calculations"}], "energy_above_that_mixture_meV_per_atom": 5}, "structure": {"cell": {"a": 4.337, "b": 6.123, "c": 13.004}, "sites": [["V", "4g", 0, 0.2512, 0], ["V", "8l", 0, 0.2494, 0.3337], ["W", "2b", 0, 0.5, 0.5], ["W", "4i", 0, 0, 0.1664], ["W", "4j", 0.5, 0, 0.3324], ["Mo", "2c", 0.5, 0.5, 0]], "relaxed_in": "r²SCAN", "before_relaxation": {"source": "a calculated one from the Alexandria database", "space_group": "Immm", "cell": {"a": 4.352, "b": 6.171, "c": 13.09}, "sites": [["V", "4g", 0, 0.2511, 0], ["V", "8l", 0, 0.2494, 0.3337], ["W", "2b", 0, 0.5, 0.5], ["W", "4i", 0, 0, 0.1663], ["W", "4j", 0.5, 0, 0.3325], ["Mo", "2c", 0.5, 0.5, 0]]}}, "notes_on_the_results": {"notes": ["The relaxed crystal is itself among the listed phases, one from Alexandria.", "No lower state came from starting with parallel or opposed spins."]}, "run_times": {"relaxation_and_ground_state": ["The learned potential PET-OMat, first guess at the structure, which DFT may not use (12 atoms): 8 s on 4 vCPUs (AMD EPYC).", "r²SCAN single point, 8 runs (12 atoms): from 13 s (192 k-points, light settings) to 40 s (192 k-points, spin-polarised, light settings) on 4 vCPUs (AMD EPYC), summing to 3.2 min.", "r²SCAN single point, 3 runs: from 9 s (12 atoms, 540 k-points) to 18 s (24 atoms, 96 k-points, spin-polarised, light settings) on 16 vCPUs (AMD EPYC), summing to 45 s.", "r²SCAN relaxation, 2 runs (12 atoms): 11 s (240 k-points, 5 steps) and 18 s (540 k-points, 4 steps) on 16 vCPUs (AMD EPYC).", "r²SCAN single point with band energies (12 atoms, 243 k-points, bands at 220 k-points): 16 s on 16 vCPUs (AMD EPYC).", "r²SCAN single point with density of states (12 atoms, 135 k-points, 1,080-point k-mesh for the density of states): 13 s on 16 vCPUs (AMD EPYC).", "r²SCAN+SOC single point with density of states (12 atoms, 135 k-points, 1,080-point k-mesh for the density of states): 41 s on 16 vCPUs (AMD EPYC).", "Together these used 52 vCPU-minutes."]}}